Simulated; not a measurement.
{"property": "binding of a point defect to a dislocation", "host": "GaAs", "host_structure": "zinc-blende", "dislocation": "Lomer edge dislocation", "burgers_vector": "1/2⟨110⟩, 4.01 Å long", "line": "⟨110⟩", "glide_plane": "{001}", "core": "Ga core", "form": "5/7 ring (rings as seen along the line)", "defect": "interstitial Be", "series": ["Interstitials at the Lomer edge dislocation (Ga core) in GaAs, by defect", "Interstitial Be at the dislocations of GaAs, by dislocation"], "definition": "The defect's energy in the perfect crystal less that at its best place found at the core, each over the same cell without it, so that a positive value means attraction. The defect is defined by the atoms added and removed, and may take any shape. The main value has the Fermi level 47% of the way up each method's own gap, which is about as near to the middle as the clean cores stay neutral in HSE06, and on each side the charge that HSE06 makes stable there, among those found. The cores' own bands keep their filling.", "cell": "A periodic cell of 560 atoms, 16.0 Å long along the line, has two straight dislocations of opposite sign. Each lies 20 Å from the nearest other, and the cell was strained to cancel its mean stress, except along the line. The two cores are chemically unlike, and can carry opposite charges, which shifts each one's electrostatic potential. One dislocation takes the defect.", "method": "Plane-wave PAW DFT in our DFT code, at 0 K, with no vibrations or spin–orbit coupling. Every run has a cutoff of 330 eV (the middle of its fade, and below the program's default for many elements), with our DFT code's larger frozen core for As, and Gaussian smearing of 0.01 eV. r²SCAN relaxed the structures, at its own lattice. The values in HSE06 and a dielectric-dependent r²SCAN hybrid (8.6% exact exchange, which is 1/ε∞ in r²SCAN) are single points on those. Each supercell's energy follows our DFT code's search for lower electronic states, magnetic ones included. The reference is a perfect supercell of 576 atoms with the same length along the line. Forces are under 0.02 eV/Å, at the k-point (¼, ¼, ¼). Charged cells have Kumagai and Oba's correction, with r²SCAN's static permittivity (a mean of 13.7), and the two cells are aligned by the potential at the atoms farthest from the cores. A charge counts only where our own test finds its carriers bound to the defect, and not spread through the cell or along a core. A carrier that only a hybrid's own relaxation would trap is missed.", "search": "At the core the learned potential PET-MAD made 94 relaxations, from unlike hollows and other places and from random leaps. At each charge of the main search another learned potential relaxed 74 starts. In 112 more in all, the interstitial had changed places with a near atom. DFT relaxed 21 structures: the lowest of those, and at other charges its own lowest and some with a bond opened. The perfect crystal was searched likewise, with 14 in DFT.", "known_errors": "This kind of calculation missed its small check against measurements. In Si, r²SCAN binds neutral O 44% and neutral B 90% more strongly than measured, and neutral Au 53% more weakly, though measurements average over sites. A weaker check of sites, mostly against images of nitride alloys, passed with 9 of 10: in eight cases in GaN, AlN and diamond (four from one experiment) r²SCAN puts the solute on the observed side of the core, as its size alone would, and in GaN it picks the dislocation that gathers more Al, but not the one that gathers more Mg. Binding energies in other hosts, and the charge levels, are unchecked. In 15 repeats, a cell with 1.8 times the atoms changed r²SCAN's binding by 0.025 eV (3%) on average, and by up to 0.08 eV (20%) for a charged dopant in GaAs. In 5, a longer line changed it by 0.016 eV (1%) on average. In 29 random cases, two searches from different seeds, one twice as wide and neither with exchanges of atoms, gave main values within 0.05 eV in 25. For a vacancy and an interstitial in SiC they differed by 0.6 and 0.7 eV (19 and 66%). In 6 cases the energy at some charge differed by over 0.1 eV, so the other charges and the levels are less sure. On 67 bindings in 14 semiconductors, r²SCAN in VASP differed by 0.024 eV (2%) on average, and at most by 0.18 eV (43%), for Cu in InP. That leaves out five in which VASP ended in another spin state, and those in which it gave no value. In 58 tests of r²SCAN, PBEsol and RPBE on small cells, these settings gave forces within 0.5% of those at 600 eV with the default cores.", "doubts": ["Some of these results are doubtful; see the notes after them."], "charge": {"at_the_core": 0, "in_the_perfect_crystal": 2}, "binding_energy_eV": {"r²SCAN": 1.49, "HSE06": 1.48, "dielectric-dependent r²SCAN hybrid": 1.48}, "by_charge": {"+2": {"r²SCAN at the core": "2 As + 5 Ga at 2.17–2.50 Å, 0.0 μB", "r²SCAN in the perfect crystal": "4 As + 6 Ga at 2.41–2.94 Å, 0.0 μB"}, "+1": {"r²SCAN at the core": "3 As at 2.18–2.22 Å, 1.0 μB", "r²SCAN in the perfect crystal": "4 As + 6 Ga at 2.40–2.94 Å, 1.0 μB", "binding_eV": {"r²SCAN": 1.79}}, "0": {"r²SCAN at the core": "3 As at 2.19–2.23 Å, 0.0 μB", "r²SCAN in the perfect crystal": "4 As + 1 Ga at 2.22–2.43 Å, 0.0 μB", "binding_eV": {"r²SCAN": 1.69, "HSE06": 1.73}}, "−2": {"r²SCAN at the core": "leaves electrons in a band", "r²SCAN in the perfect crystal": "not calculated"}}, "charge_levels": {"about": "Transitions between the charges that count, in eV above the perfect crystal's valence edge, so with no shallow, hydrogen-like ones. HSE06 has only the charges that r²SCAN makes stable, or nearly so, in or near its gap, at the core or in the crystal. The core's are given only within the window in which the clean core stays neutral, as judged by the clean array's bands and by opening a bond to trap two carriers.", "r²SCAN": {"crystal's_gap": 0.96, "in_the_perfect_crystal": {"+2/0": 0.55}, "window": [0.24, 0.37], "at_the_core": "none found"}, "HSE06": {"in_the_perfect_crystal": {"+2/0": 0.76}, "window": [0.28, 0.69], "binding_eV_with_the_Fermi_level_at_the_window's_ends": [1.58]}}, "by_place": {"about": "r²SCAN's binding at each unlike place that it relaxed, with the charge +2 there and in the perfect crystal. ", "columns": ["x from the core's middle (Å)", "y", "the clean site's volume (% over the crystal's)", "nearest atoms", "binding (eV)"], "rows": [[0.0, -2.0, -0.7, "2 As + 5 Ga at 2.17–2.50 Å"], [-1.7, -4.1, -6.4, "4 As + 3 Ga at 2.29–2.75 Å"], [-2.5, -0.9, 2.2, "3 As + 3 Ga at 2.18–2.61 Å"], [-3.2, 1.2, 7.9, "3 As at 2.17–2.21 Å"], [-0.9, 1.5, 13.6, "3 As + 2 Ga at 2.31–2.69 Å"], [1.6, 4.7, 12.1, "3 As + 3 Ga at 2.22–2.76 Å"], [-2.3, 4.0, 10.7, "3 As + 2 Ga at 2.23–2.69 Å"]]}, "structures_in_r²SCAN": {"about": "Of the main states. Atoms are given in Å from the guest, with z along the line, and at the core y normal to {001}. The crystal's nearest neighbours are 2.45 Å apart. An interstitial's clean site is the six nearest atoms of the clean cell. A Löwdin charge depends on its basis, and suits only a comparison of the two places.", "clean_core": {"period_ang": 4.01, "in_8.02_ang_of_line": {"rings_of_3_4_5_or_7_atoms": {"5": 4, "7": 4}, "atoms_without_their_four_usual_neighbours": {"Ga bonded to 3 As and 1 Ga": 4}}, "shortest_and_longest_bonds_ang": {"Ga–As": [2.37, 2.71], "Ga–Ga": [2.43, 2.44]}, "least_and_greatest_bond_angle_deg": [98, 133]}, "at_the_core": {"ang_from_the_core's_middle": 3.4, "side": "away from the extra half-plane (stretched)", "clean_site's_Voronoi_volume_percent_over_the_crystal's": 7.9, "nearest_atoms": "3 As at 2.19–2.23 Å", "host_atoms_that_moved_over_0.3_bonds": 1, "moment_added_to_the_cell_muB": 0.0, "atoms": ["Be 0.00 0.00 0.00", "As -1.24 1.80 0.00", "As 0.21 -1.07 -1.94", "As 0.21 -1.07 1.94", "Ga 2.64 -0.92 0.00", "Ga -3.43 0.51 0.00", "Ga -1.94 -2.46 -2.03", "Ga -1.93 -2.46 2.03", "As 3.51 1.64 0.00", "Ga -1.02 3.27 -1.98", "Ga -1.02 3.27 1.98", "Ga 1.91 -2.84 -2.02", "Ga 1.91 -2.84 2.02", "Ga 0.72 0.31 -3.96", "Ga 0.72 0.31 3.96", "As 1.36 -4.12 0.00", "As -3.78 -0.91 -2.00", "As -3.78 -0.91 2.01"]}, "in_the_perfect_crystal": {"nearest_atoms": "4 As + 6 Ga at 2.41–2.94 Å", "host_atoms_that_moved_over_0.3_bonds": 0, "Lowdin_charge_e": 1.48, "moment_added_to_the_cell_muB": 0.0, "charge_correction_eV": 0.22, "atoms": ["Be 0.00 0.00 0.00", "As -0.01 -2.41 0.00", "As 2.27 0.81 0.00", "As -1.14 0.81 -1.97", "As -1.14 0.81 1.97", "Ga 2.38 -1.69 0.00", "Ga -1.21 -1.68 -2.07", "Ga 1.19 1.70 -2.07", "Ga -1.21 -1.68 2.07", "Ga 1.19 1.70 2.07", "Ga -2.40 1.70 0.00"]}}, "notes_on_the_results": {"doubts": ["In r²SCAN the clean cell would itself take up charge at that Fermi level, so the neutral line isn't the true reference there.", "So whatever happens over about 5 Å from a core may owe more to the cell than to a lone dislocation."]}, "run_times": ["r²SCAN relaxation of the host alone in the dipole's cell, with a search for lower electronic states, in our DFT code (560 atoms): 49 s on one H200.", "a search of a defect's sites and shapes, with the learned potential PET-MAD, 2 runs (560 to 576 atoms): 349 to 638 s each on 16 vCPUs (AMD EPYC).", "r²SCAN relaxation of the defect in the dipole's cell, with a search for lower electronic states, in our DFT code, 21 runs (561 atoms): 46 to 91 s each on one H100.", "relaxations with a learned potential, and not DFT, 12 runs (561 to 577 atoms): 7 to 17 s each on one shared H100.", "r²SCAN relaxation of the host after the guest has left, in the dipole's cell, with a search for lower electronic states, in our DFT code, 4 runs (560 atoms): 45 to 74 s each on one H100.", "HSE06 single point of the defect in the dipole's cell, with a search for lower electronic states, in our DFT code, 3 runs (561 atoms): 93 to 102 s each on one H100.", "HSE06 single point of the host alone in the dipole's cell, with a search for lower electronic states, in our DFT code (560 atoms): 83 s on one H200.", "r²SCAN relaxation of carriers that the clean core traps, in the dipole's cell, with a search for lower electronic states, in our DFT code, 2 runs (560 atoms): 45 to 52 s each on one H200.", "HSE06 single point of carriers that the clean core traps, in the dipole's cell, with a search for lower electronic states, in our DFT code (560 atoms): 82 s on one H200.", "dielectric-dependent r²SCAN hybrid single point of the defect in the dipole's cell, with a search for lower electronic states, in our DFT code (561 atoms): 122 s on one H100.", "dielectric-dependent r²SCAN hybrid single point of the host alone in the dipole's cell, with a search for lower electronic states, in our DFT code (560 atoms): 116 s on one H200.", "r²SCAN relaxation of the host alone in the perfect supercell, with a search for lower electronic states, in our DFT code (576 atoms): 41 s on one H100.", "r²SCAN relaxation of the defect in the perfect supercell, with a search for lower electronic states, in our DFT code, 14 runs (577 atoms): 47 to 456 s each on one H100.", "HSE06 single point of the defect in the perfect supercell, with a search for lower electronic states, in our DFT code, 2 runs (577 atoms): 98 to 101 s each on one H100.", "HSE06 single point of the host alone in the perfect supercell, with a search for lower electronic states, in our DFT code (576 atoms): 87 s on one H200.", "dielectric-dependent r²SCAN hybrid single point of the defect in the perfect supercell, with a search for lower electronic states, in our DFT code (577 atoms): 127 s on one H100.", "dielectric-dependent r²SCAN hybrid single point of the host alone in the perfect supercell, with a search for lower electronic states, in our DFT code (576 atoms): 114 s on one H200."]}